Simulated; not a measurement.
{"formula": "LaMnO4", "space_group": "I4_1/amd", "property": "band gap and magnetic moments under pressure", "method": {"name": "r²SCAN+U (U = 1.7 eV on Mn), from cells of slightly less and more volume with the shape and atoms relaxed, at 0 K", "program": "dft", "known_error": "In our tests of r²SCAN on nine mostly stiff crystals without moments, the gap's dE/d ln V was on average 1.0 eV from the measured one and its dE/dP 7 meV per GPa, though a soft crystal's error per GPa can be many times that, and those tests say nothing of a magnet's slopes."}, "notes": ["The remaining notes are on the crystal's structure and ground state.", "In our tests on oxides, the gap in r²SCAN with a U missed measured ones by 0.5 eV on average, and was about as often too wide as too narrow.", "r²SCAN+U can choose the wrong magnetic order, or give one to a crystal that really has none."], "caution": "Some of these results are doubtful; see the notes after them.", "structure": {"origin_choice": 2, "cell": {"a": 7.43, "c": 6.487}, "sites": [["La", "4a", 0, 0.75, 0.125], ["Mn", "4b", 0, 0.25, 0.375], ["O", "16h", 0, 0.0747, 0.2089]], "relaxed_in": "r²SCAN+U (U = 1.7 eV on Mn)", "starting_structure": "a guess, made by putting other elements into another crystal's structure, and relaxing or resizing it with learned potentials"}, "values": {"gap_slope_with_pressure_meV_per_GPa": 4.7, "gap_slope_with_log_volume_eV": -0.5, "least_direct_gap_slope_with_log_volume_eV": -0.72, "log_moment_slope_with_log_volume": 0.2, "hydrostatic_bulk_modulus_GPa": 107}, "ground_state": {"method": "r²SCAN+U", "program": "dft", "energy_above_hull_meV_per_atom": 77, "band_gap_eV": 1.72, "magnetic_order": "antiferromagnetic"}, "notes_on_the_results": {"notes": ["With 2% less and more volume (steps of 0.02 in ln V), and the shape and atoms relaxed, in the same magnetic order, the pressure changes by +2.28 and −2.01 GPa, which is a bulk modulus of 107 GPa. Each 1% of volume changes a by 0.44% and c by 0.12%.", "The r²SCAN+U gap changes by +10 meV when squeezed and by −11 meV when stretched, so dE/d ln V is −0.50 eV and dE/dP is 4.7 meV per GPa.", "The least direct gap changes by +14 meV when squeezed and by −15 meV when stretched, so its dE/d ln V is −0.72 eV and its dE/dP is 6.8 meV per GPa.", "The integral of the spin density's size, which is 0.38 μB per atom, changes by −0.40% when squeezed and by +0.41% when stretched, so d ln m/d ln V is 0.20.", "A slope of under 1 eV in the volume is within the method's error, so even its sign is unsure.", "The remaining notes are on the crystal's structure and ground state.", "Another structure of this formula, one built by analogy with a form of LaCrO₄, in space group P2_1/c, lies 16 meV per atom below the crystal."]}, "run_times": {"this_property": ["r²SCAN+U relaxation in a fixed cell, 5 runs (12 atoms, 6×6×6 k-mesh, spin-polarised): from 13 s (3 steps) to 34 s (4 steps) on 16 vCPUs, summing to 1.8 min.", "r²SCAN+U single point with band energies, 3 runs (12 atoms, 6×6×6 k-mesh, bands at 42 k-points, spin-polarised): 15 to 20 s each on 16 vCPUs, summing to 53 s.", "Together these used 43 vCPU-minutes."]}}